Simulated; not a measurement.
{"formula": "Cs2TlWF6", "space_group": "Fm-3m", "property": "effective masses", "method": {"name": "r²SCAN+U without spin–orbit coupling or phonons, as the bare bands' conductivity masses, averaged over each edge's carriers at 300 K", "program": "The DFT code and BoltzTraP2 26.3.1"}, "notes": ["The distance to the next band is the least at one k-point, among the states within 0.1 eV of the edge.", "A density-of-states mass is that of one band with both spins which would hold as many carriers.", "Spin–orbit coupling on its heavy atoms can change the masses markedly.", "The moments are held in their order, which a real crystal may have lost at 300 K. Another order, even of nearly the same energy, can halve or double a heavy mass.", "These masses can depend strongly on the U, and with the same U two codes differed by a quarter in one of our tests. Real carriers in such a crystal may hop as small polarons, which are left out.", "Coordinates of k are in the reciprocal axes of the conventional cell.", "The remaining notes are on the crystal's structure and ground state.", "The gap in r²SCAN+U may be too narrow, but a U on Mo or W can also open a gap in a crystal that is really a metal.", "The magnetic orders were compared without spin–orbit coupling, which is strong on W, and can change which is lowest.", "r²SCAN+U can choose the wrong magnetic order, or give one to a crystal that really has none."], "caution": "Some of these results are doubtful; see the notes after them.", "structure": {"cell": {"a": 9.439}, "sites": [["Cs", "8c", 0.25, 0.25, 0.25], ["Tl", "4a", 0, 0, 0], ["W", "4b", 0.5, 0.5, 0.5], ["F", "24e", 0.2801, 0, 0]], "relaxed_in": "r²SCAN+U (U = 3 eV on W)", "starting_structure": "a guess, made by putting other elements into a known structure and scaling its cell"}, "values": {"electron_mass_mₑ": 0.65, "electron_density_of_states_mass_mₑ": 1.4, "effective_density_of_conduction_states_at_300_K_per_cm3": 4.1e+19, "conduction_bottom_at": "near k = (0.48, 0, 0)", "distance_to_the_next_conduction_band_of_its_spin_eV": 0.65, "distance_to_the_conduction_bottom_of_the_other_spin_eV": 0.2, "hole_mass_mₑ": 28, "hole_density_of_states_mass_mₑ": 24, "effective_density_of_valence_states_at_300_K_per_cm3": 2.9e+21, "valence_top_at": "X", "distance_to_the_next_valence_band_of_its_spin_eV": 0.0, "distance_to_the_valence_top_of_the_other_spin_eV": 2.12}, "ground_state": {"method": "r²SCAN+U", "program": "dft", "energy_above_hull_meV_per_atom": 29, "magnetic_order": "ferromagnetic", "kind_of_order_is_decided_in_this_method": false}, "notes_on_the_results": {"notes": ["Two bands of one spin meet at the valence top, to within 5 meV.", "The remaining notes are on the crystal's structure and ground state.", "The magnetic order is undecided, since the lowest states are too close to rank with confidence.", "The gap depends on the order: in r²SCAN+U and on the same k-points, another state, with opposed spins and no net moment, has a gap that is 0.10 eV wider."], "on_the_method": {"known_error": "We have no test on magnets or on bands as narrow as its holes', whose masses depend strongly on the functional and the U, and whose real carriers often hop as small polarons."}}, "run_times": {"this_property": ["r²SCAN+U single point with band energies, 2 runs (10 atoms, 6×6×6 k-mesh, spin-polarised): 14 s (bands at 2 k-points) and 20 s (bands at 16 k-points) on 4 vCPUs (Intel Xeon).", "r²SCAN+U single point with band energies, 5 runs (10 atoms, 6×6×6 k-mesh, spin-polarised): from 12 s (bands at 96 k-points) to 36 s (bands at 320 k-points) on 16 vCPUs (Intel Xeon), summing to 1.8 min.", "BoltzTraP2, band interpolation and Boltzmann transport (10 atoms, 5 bands, 280 irreducible k-points): 8 s on 4 vCPUs (AMD EPYC).", "Together these used 32 vCPU-minutes."]}}